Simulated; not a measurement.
{"formula": "YAuBi2", "space_group": "P4/nmm", "property": "plasma frequency and Fermi velocity", "method": {"name": "r²SCAN+rVV10", "program": "The DFT code and BoltzTraP2 26.3.1", "known_error": "In our tests on 28 metals, its plasma frequencies missed the measured ones by 13% in the median and were mostly too high, most of all in the magnets Fe and FeSn, at 1.7 and 2.6 times the measured."}, "notes": ["BoltzTraP2 interpolated the bands from 252 irreducible k-points. The sums over the Fermi surface are at 300 K, without spin–orbit coupling. The plasma frequency is Drude's, unscreened. All electrons are taken to have one mean free path λ, which isn't calculated. Correlations that make electrons heavier are left out."], "values": {"plasma_frequency_eV": 4.66, "rms_fermi_velocity_1e5_m_per_s": 8.34, "resistivity_times_mean_free_path_1e-16_ohm_m2": 21.1, "lowest_plasma_frequency_eV": 3.59, "highest_plasma_frequency_eV": 5.11, "resistivity_times_mean_free_path_along_best_axis_1e-16_ohm_m2": 18.5, "resistivity_times_mean_free_path_along_worst_axis_1e-16_ohm_m2": 29.0}, "structure": {"origin_choice": 2, "cell": {"a": 4.589, "c": 9.743}, "sites": [["Y", "2c", 0.25, 0.25, 0.2323], ["Au", "2a", 0.75, 0.25, 0], ["Bi", "2b", 0.75, 0.25, 0.5], ["Bi", "2c", 0.25, 0.25, 0.8062]], "relaxed_in": "r²SCAN+rVV10", "starting_structure": "a calculated one from the Alexandria database"}, "ground_state": {"method": "r²SCAN+rVV10", "program": "dft", "energy_above_hull_meV_per_atom": 62, "magnetic_order": "none"}, "notes_on_the_results": {"notes": ["The plasma frequency is 5.11 eV in the ab plane and 3.59 along c, with a root mean square of 4.66. On their own k-mesh, these sums have 0.31 states per eV and atom at the Fermi level.", "The resistivity times λ is 18.5 × 10⁻¹⁶ Ω m² in the ab plane and 29.0 along c, with a harmonic mean of 21.1."]}, "run_times": {"this_property": ["r²SCAN+rVV10 single point with band energies (8 atoms, 216 k-points, bands at 50 k-points): 20 s on 4 vCPUs (Intel Xeon).", "r²SCAN+rVV10 single point with band energies, 4 runs (8 atoms, 216 k-points): from 12 s (bands at 108 k-points) to 30 s (bands at 320 k-points) on 16 vCPUs (Intel Xeon), summing to 76 s.", "BoltzTraP2, band interpolation and Boltzmann transport, 3 runs (8 atoms, 5 bands): from 7 s (50 irreducible k-points) to 9 s (252 irreducible k-points) on 4 vCPUs (Intel Xeon), summing to 24 s.", "Together these used 23 vCPU-minutes."]}}